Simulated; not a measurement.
{"formula": "Ni20AlB14", "space_group": "Fm-3m", "property": "surface energy and work function", "of": {"face": "(1 1 0)", "terminations": ["2 B, with 5 Ni at 0.34 Å beneath it as cut", "Ni6AlB6, with 2 B at 0.91 Å beneath it as cut"]}, "method": {"name": "r²SCAN on a slab", "program": "dft", "known_error": "In our r²SCAN tests, work functions were 0.2 eV too low on average and up to 0.7 (37 faces of 16 crystals), and five elements' mean surface energies within 21% of measurement; compounds' are untested."}, "notes": ["The slab has no spin, so any moment that Ni would take up at the face is left out.", "The surface stress is rough: in our test on one face of a metal, it went from 0.8 to 1.9 N/m with the mesh and the thickness.", "The cut breaks 36.6 Ni–Ni (2.48 to 2.62 Å), 30.3 Ni–B (2.03 to 2.24 Å), 7.6 B–B (1.81 Å) and 6.3 Ni–Al (2.50 Å) bonds per nm², for the two new faces together.", "The slab's two sides differ, so its energy and stress are their means, and any pair of numbers is in the order of the terminations.", "The slab is bare and stoichiometric. A learned potential (PET-OMat) chose its cut and starting positions, from which r²SCAN relaxed it, with its middle held. A reconstruction may have been missed, and no other thickness was tried."], "structure": {"cell": {"a": 10.579}, "sites": [["Ni", "32f", 0.3784, 0.3784, 0.3784], ["Ni", "48h", 0, 0.1672, 0.1672], ["Al", "4a", 0, 0, 0], ["B", "24e", 0.2765, 0, 0], ["B", "32f", 0.1895, 0.1895, 0.1895]], "relaxed_in": "r²SCAN", "starting_structure": "a calculated one from the Materials Project", "slab": {"atoms": 105, "thickness_A": 11.2, "surface_cell": {"a": 7.48, "b": 10.58, "gamma": 90.0}}}, "values": {"mean_surface_energy_J_per_m2": 2.3, "work_function_eV": [4.77, 4.74], "mean_tensile_surface_stress_averaged_over_directions_N_per_m": 2.0, "outer_atoms_move_out_from_slab_middle_A": [{"B": -0.26}, {"Ni": -0.16, "Al": -0.03, "B": -0.17}]}, "ground_state": {"method": "r²SCAN", "program": "dft", "energy_above_hull_meV_per_atom": 32, "magnetic_order": "none"}, "notes_on_the_results": {"notes": ["Another cut of this face gives 2.37 J/m², as the mean of its two sides."]}, "run_times": {"this_property": ["The learned potential PET-OMat, first guess at the structure, which DFT may not use (35 atoms): 9 s on 4 vCPUs (Intel Xeon).", "The learned potential PET-OMat, screening and relaxations of candidate slabs, 4 runs: from 51 s (at most 112 atoms, 1 face) to 2.4 min (at most 112 atoms, 3 faces) on 16 vCPUs, summing to 6.8 min.", "r²SCAN relaxation in a fixed cell, 5 runs (cell with vacuum): from 35 s (70 atoms, 25 k-points, 6 steps) to 7.6 min (105 atoms, 20 k-points, 12 steps) on 16 vCPUs (AMD EPYC), summing to 11 min.", "r²SCAN single point, 8 runs: from 43 s (70 atoms, 64 k-points, cell with vacuum) to 4.2 min (105 atoms, 48 k-points, cell with vacuum) on 16 vCPUs (AMD EPYC), summing to 13 min.", "Together these used 8.4 vCPU-hours.", "These runs were for 5 cuts of its faces together."]}}